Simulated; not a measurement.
{"formula": "K6Hg3F14", "space_group": "P3", "property": "Bader charges", "method": {"name": "r²SCAN, with Bader's analysis of the density", "program": "our DFT code", "known_error": "In our tests on over 100 crystals, our DFT code's and VASP's mean charges of an element differed by 0.01 e in the median, and by about 0.3 e at most, in perchlorates, where our DFT code's match a calculation with all the electrons."}, "notes": ["Sites are numbered by element in the order of the structure's list, and are given only where an element's atoms differ by 0.05 e or more.", "A Bader charge is not an oxidation state: in a salt it's usually smaller, and in an alloy it also counts how the atoms share the space.", "Our own script averages the atoms' charges, and gives any maximum of the density on a bond between two like atoms of a non-metal or metalloid to those atoms.", "The values leave out spin–orbit coupling.", "The remaining notes are on the crystal's structure and ground state.", "r²SCAN can choose the wrong magnetic order, or give one to a crystal that really has none."], "caution": "The crystal's structure or ground state is in some doubt; see the notes after the results.", "values": {"mean_charges_e": {"K": 0.9, "Hg": 1.4, "F": -0.69}, "charges_of_unlike_sites_e": {"Hg1": 1.24, "Hg2": 1.21, "Hg3": 1.75, "F1": -0.71, "F2": -0.72, "F3": -0.76, "F4": -0.76, "F5": -0.61, "F6": -0.61}, "mean_basin_volumes_Å3": {"K": 19.7, "Hg": 20.9, "F": 17.6}}, "structure": {"cell": {"a": 9.155, "c": 6.141}, "sites": [["K", "3d", 0.0424, 0.4636, 0], ["K", "3d", 0.2672, 0.2194, 0.4714], ["Hg", "1a", 0, 0, 0.004], ["Hg", "1b", "1/3", "2/3", 0.5429], ["Hg", "1c", "2/3", "1/3", 0.64], ["F", "1a", 0, 0, 0.6641], ["F", "1b", "1/3", "2/3", 0.1996], ["F", "3d", 0.043, 0.2165, 0.21], ["F", "3d", 0.1804, 0.7412, 0.7423], ["F", "3d", 0.4556, 0.255, 0.8384], ["F", "3d", 0.5267, 0.1211, 0.4455]], "relaxed_in": "r²SCAN", "starting_structure": "a calculated one from the Alexandria database"}, "ground_state": {"method": "r²SCAN", "program": "our DFT code", "energy_above_hull_meV_per_atom": 67, "magnetic_order": "ferromagnetic", "kind_of_order_is_decided_in_this_method": false}, "notes_on_the_results": {"notes": ["The basins leave out 4% of the cell, where the density is under 0.001 electrons per bohr³.", "The remaining notes are on the crystal's structure and ground state.", "The magnetic order is undecided, since the lowest states are too close to rank with confidence.", "At its size, the gap in r²SCAN is typically 20 to 40% too narrow, by our tests, and can be under half the real one."]}, "run_times": {"this_property": ["Our DFT code, r²SCAN single point with Bader charges (23 atoms, 96 k-points, spin-polarised): 23 s on 16 vCPUs (AMD EPYC)."]}}